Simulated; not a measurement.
{"material": "amorphous SiO₂/largely crystalline HfO₂ with an oxide layer of 50% Mo and 50% Y", "family": "dipole layers between amorphous silica and largely crystalline hafnia", "design": {"dopant": "Y", "codopant": "Mo", "share": 50}, "added_cations_1e14_per_cm2": {"Mo": 3.63, "Y": 3.63}, "method": "Learned potentials made this structure. NEP89 quenched the two films, and PET-MAD relaxed them, and then, with every mass set to 25 u, melted the middle of the stack at 5000 K, held it at 3200 K for 4.5 ps, cooled it to 1400 K in 9 ps and then to 100 K, and relaxed it. r²SCAN at 500 eV (PAW, Γ point, dipole correction) then relaxed it for up to 12 steps, towards 0.12 eV/Å. Atoms tagged 0 stayed where the potentials put them, and those tagged 2 moved as one body. The undoped stacks' and crystalline oxides' values were calculated beforehand in the DFT code, with the same PAW files. A threshold shift is the vacuum step of a blank, which is the same stack with a layer of HfO₂, less this stack's.", "check_against_measurements": "This method missed its check: for six elements, differences between mean shifts were 0.32 V off, where 0.25 was allowed and predicting no change gives 0.44. That supports a large change's direction, and not its size. The other quantities are unchecked. No measured shift was compared for Mo. Measured with Y alone, in other stacks: −0.14 V for 0.1 nm of its oxide, and −0.22 V for 0.7 nm (Zheng et al., IEEE Transactions on Electron Devices, 2022).", "limits": "There is no silicon channel, gate metal or fixed charge, and the layer was put at the interface by hand. The potentials have no explicit long-range electrostatics. PET-MAD's energies favour large dipoles more than r²SCAN's do, so it probably exaggerates differences between layers. The slab's free faces can set its gap. The melt's height is fixed by an assumed volume for each oxide, which the added thickness mostly repeats.", "note": "This is one small glass. Its step scatters from glass to glass by 0.6 to 1.2 V, depending on the layer, so only the mean of many is a prediction. A state's shares are as the DFT code divides it among the atoms, and another division would give other shares.", "zero_of_the_shifts": "The blank only adds HfO₂ to HfO₂, which should shift nothing, yet its vacuum step lies 0.26 ± 0.05 V from that of the stack with no layer, for an unknown cause. So the zero of these shifts is unsure by about that much, and those from the blank were mostly more negative than the measured ones. This layer's mean shift is negative from the blank and positive from the stack with no layer, so the calculation doesn't show which way it moves a threshold.", "threshold_shift_of_all_cells_V": {"mean": -0.226, "standard_error": 0.074, "cells": 128, "mean_from_the_stack_with_no_layer": 0.039}, "r2SCAN": {"vacuum_step_hafnia_less_silica_eV": -0.639, "slab_gap_eV": 2.621, "highest_filled_state_shares": {"O": 0.95, "Si": 0.0, "Hf": 0.05, "Mo": 0.0, "Y": 0.0}, "lowest_empty_state_shares": {"O": 0.4, "Si": 0.02, "Hf": 0.0, "Mo": 0.57, "Y": 0.01}, "threshold_shift_V": -0.326, "largest_force_left_eV_per_angstrom": 0.353, "dopants": {"Mo": {"effective_coordination_number": 3.97, "oxygen_bond_angstrom": 1.789, "share_of_its_oxygens_on_Si": 0.12, "share_of_its_oxygens_on_Hf": 0.29}, "Y": {"effective_coordination_number": 5.09, "oxygen_bond_angstrom": 2.25, "share_of_its_oxygens_on_Si": 0.28, "share_of_its_oxygens_on_Hf": 0.28}}, "Si_O_Si_bridges": 45, "oxygens_on_one_Si": 6, "O_O_bonds": 0}, "HSE06_on_that_structure": {"vacuum_step_hafnia_less_silica_eV": -0.712, "slab_gap_eV": 3.726}, "structure_from_the_learned_potentials": {"cell_angstrom": [10.5, 10.5, 30.0], "elements": "O Si Si Si O O O Si O O O O O O O Si O O Si Si O O Si O O Si O O Si O Si O Si O Si O O O Si O O O O O Si Si O O O Si O O O O Si O O Si O O O O O Si O Si O Si Si Si O O O O Hf O O O Hf Hf O Hf O Hf Hf O O Hf O O O O Hf O O O O Hf Hf O O O Hf O O Hf O O O O Hf O Hf Hf O O Hf Hf Hf O O O O O O O O O Hf O O Hf Hf Hf Hf O O O O Hf O O O O O Mo O O Mo O Y O O O O O Mo O Y O Y O O Y O Mo O O O O", "tags": "00010101100101010011101101110001011110000001000010010101011110101100010112121211111222221212111212222222112122211212121121221211112122121122211111111111111111111111111111", "positions_angstrom": [[7.743, 0.365, 5.571], [9.655, 6.299, 8.19], [7.18, 1.645, 6.446], [8.504, 7.228, 10.997], [1.966, 5.513, 5.773], [2.598, 3.934, 9.685], [10.245, 7.582, 7.405], [3.02, 9.256, 10.155], [9.698, 0.701, 12.944], [6.762, 8.245, 5.377], [7.498, 1.3, 8.024], [10.448, 10.32, 10.635], [8.402, 5.485, 7.539], [3.613, 0.236, 20.515], [0.429, 5.288, 8.112], [8.647, 2.018, 13.071], [3.124, 0.401, 6.798], [3.268, 7.054, 7.536], [3.724, 6.748, 11.16], [1.834, 3.604, 11.072], [6.944, 7.602, 10.713], [9.973, 4.476, 5.82], [5.75, 8.471, 11.394], [4.648, 9.137, 10.333], [5.882, 6.712, 7.364], [9.922, 4.885, 12.503], [9.024, 8.548, 11.805], [7.061, 10.436, 10.167], [1.796, 0.036, 7.668], [5.55, 1.588, 6.247], [4.544, 6.226, 8.122], [2.542, 7.835, 10.836], [3.195, 3.532, 8.214], [9.237, 6.927, 9.599], [3.89, 1.802, 12.732], [8.222, 2.127, 14.579], [3.043, 3.094, 12.103], [1.057, 1.199, 8.562], [6.973, 10.341, 8.573], [4.412, 6.795, 5.237], [4.245, 4.676, 7.74], [9.366, 8.758, 5.386], [4.045, 2.17, 8.323], [4.824, 7.412, 12.173], [7.913, 9.271, 5.966], [8.308, 4.665, 6.142], [7.144, 5.593, 5.338], [2.264, 9.379, 8.713], [4.95, 1.277, 11.604], [2.872, 6.86, 5.958], [5.365, 10.351, 8.215], [4.464, 6.339, 9.753], [7.734, 9.245, 7.615], [2.487, 0.181, 10.761], [6.051, 6.814, 5.752], [0.917, 2.269, 10.934], [7.751, 3.126, 6.116], [10.035, 9.766, 12.111], [7.449, 1.633, 12.07], [6.262, 9.654, 12.377], [10.269, 5.539, 13.923], [1.903, 3.441, 7.202], [8.801, 5.89, 11.848], [0.908, 4.65, 6.679], [0.789, 4.737, 11.571], [6.404, 0.557, 11.554], [0.64, 10.018, 6.696], [0.274, 8.526, 6.205], [4.538, 0.976, 7.365], [1.097, 0.872, 10.183], [1.712, 7.989, 5.567], [9.317, 3.383, 12.551], [7.367, 7.466, 17.24], [2.243, 5.712, 22.941], [9.924, 2.218, 20.611], [10.216, 2.217, 22.735], [3.242, 7.877, 17.678], [2.244, 9.213, 22.944], [4.713, 2.2, 20.619], [4.684, 5.715, 20.6], [3.593, 7.619, 20.576], [9.889, 5.698, 20.628], [0.584, 9.192, 13.187], [3.709, 9.212, 24.342], [6.374, 0.469, 23.24], [7.489, 2.22, 22.942], [4.961, 5.718, 22.758], [6.374, 7.467, 23.24], [0.761, 2.216, 19.093], [5.004, 0.466, 24.714], [0.886, 7.438, 21.07], [7.82, 3.969, 24.758], [10.098, 9.211, 20.566], [6.077, 4.018, 21.014], [0.84, 3.944, 21.073], [7.486, 9.218, 22.945], [10.1, 0.314, 16.268], [3.709, 2.211, 24.342], [8.966, 2.217, 24.322], [10.258, 7.467, 24.689], [7.818, 0.47, 24.757], [10.214, 5.716, 22.735], [3.708, 5.712, 24.34], [4.961, 9.217, 22.759], [1.186, 9.224, 19.187], [2.044, 0.651, 19.301], [2.561, 7.461, 24.758], [8.574, 2.266, 18.946], [2.561, 3.962, 24.758], [5.004, 7.463, 24.715], [1.129, 0.462, 23.223], [5.935, 5.788, 18.975], [2.022, 7.273, 19.321], [1.129, 3.962, 23.22], [3.294, 2.29, 19.17], [2.561, 0.462, 24.763], [7.334, 3.958, 19.344], [8.966, 5.716, 24.322], [2.12, 3.953, 19.432], [3.583, 3.976, 20.941], [10.26, 3.964, 24.691], [6.142, 9.243, 19.167], [10.257, 0.467, 24.69], [5.004, 3.966, 24.716], [7.116, 4.004, 17.244], [4.962, 2.219, 22.759], [6.108, 0.462, 21.131], [2.099, 3.806, 17.267], [4.9, 9.187, 20.718], [4.805, 9.258, 15.799], [2.244, 2.211, 22.944], [7.441, 7.496, 19.274], [1.128, 7.463, 23.22], [8.965, 9.216, 24.322], [7.362, 0.459, 19.307], [7.488, 5.717, 22.943], [7.684, 0.247, 17.244], [8.891, 7.555, 20.79], [7.819, 7.466, 24.757], [6.374, 3.968, 23.241], [10.214, 9.217, 22.735], [1.285, 2.911, 14.726], [0.873, 0.506, 21.07], [8.807, 3.912, 20.863], [8.788, 9.176, 18.854], [4.593, 4.581, 13.211], [5.982, 4.746, 12.304], [4.901, 5.415, 14.731], [1.075, 4.256, 15.909], [2.865, 0.253, 17.38], [0.24, 7.507, 14.769], [8.678, 8.771, 15.096], [8.453, 5.69, 19.174], [8.849, 0.417, 20.721], [6.128, 7.408, 21.073], [3.28, 5.522, 12.128], [9.017, 9.378, 16.7], [3.266, 5.618, 19.1], [8.481, 2.335, 16.637], [10.323, 8.173, 16.946], [6.126, 5.833, 16.774], [1.627, 5.945, 15.625], [0.749, 5.691, 19.123], [1.106, 0.574, 14.447], [9.944, 4.092, 16.533], [3.276, 9.228, 16.522], [3.006, 0.773, 13.522], [6.092, 2.133, 19.182], [4.736, 2.806, 13.773], [1.968, 9.064, 15.295]]}, "structure_after_r2SCAN": {"cell_angstrom": [10.5, 10.5, 30.0], "elements": "O Si Si Si O O O Si O O O O O O O Si O O Si Si O O Si O O Si O O Si O Si O Si O Si O O O Si O O O O O Si Si O O O Si O O O O Si O O Si O O O O O Si O Si O Si Si Si O O O O Hf O O O Hf Hf O Hf O Hf Hf O O Hf O O O O Hf O O O O Hf Hf O O O Hf O O Hf O O O O Hf O Hf Hf O O Hf Hf Hf O O O O O O O O O Hf O O Hf Hf Hf Hf O O O O Hf O O O O O Mo O O Mo O Y O O O O O Mo O Y O Y O O Y O Mo O O O O", "tags": "00010101100101010011101101110001011110000001000010010101011110101100010112121211111222221212111212222222112122211212121121221211112122121122211111111111111111111111111111", "positions_angstrom": [[7.743, 0.365, 5.571], [9.655, 6.299, 8.19], [7.18, 1.645, 6.446], [8.518, 7.171, 11.013], [1.966, 5.513, 5.773], [2.572, 3.926, 9.664], [10.245, 7.582, 7.405], [3.006, 9.237, 10.171], [9.925, 0.566, 12.945], [6.762, 8.245, 5.377], [7.498, 1.3, 8.024], [10.455, 10.208, 10.587], [8.402, 5.485, 7.539], [4.411, -0.038, 20.338], [0.429, 5.288, 8.112], [8.87, 1.878, 13.1], [3.124, 0.401, 6.798], [3.268, 7.054, 7.536], [3.772, 6.714, 11.161], [1.784, 3.512, 11.018], [6.965, 7.604, 10.766], [9.973, 4.476, 5.82], [5.765, 8.493, 11.409], [4.638, 9.14, 10.36], [5.882, 6.712, 7.364], [9.951, 4.823, 12.48], [9.093, 8.447, 11.845], [7.09, 10.412, 10.16], [1.796, 0.036, 7.668], [5.55, 1.588, 6.247], [4.544, 6.226, 8.122], [2.571, 7.783, 10.834], [3.195, 3.532, 8.214], [9.233, 6.944, 9.586], [4.013, 1.892, 12.658], [8.461, 1.96, 14.61], [2.922, 2.862, 11.964], [1.057, 1.199, 8.562], [6.973, 10.341, 8.573], [4.412, 6.795, 5.237], [4.245, 4.676, 7.74], [9.366, 8.758, 5.386], [4.045, 2.17, 8.323], [4.851, 7.41, 12.192], [7.913, 9.271, 5.966], [8.308, 4.665, 6.142], [7.144, 5.593, 5.338], [2.264, 9.379, 8.713], [5.146, 1.45, 11.556], [2.872, 6.86, 5.958], [5.365, 10.351, 8.215], [4.508, 6.336, 9.751], [7.734, 9.245, 7.615], [2.451, 0.161, 10.782], [6.051, 6.814, 5.752], [0.773, 2.252, 10.825], [7.751, 3.126, 6.116], [10.154, 9.633, 12.091], [7.666, 1.511, 12.1], [6.258, 9.686, 12.38], [10.25, 5.551, 13.861], [1.903, 3.441, 7.202], [8.808, 5.766, 11.757], [0.908, 4.65, 6.679], [0.837, 4.705, 11.568], [6.512, 0.575, 11.562], [0.64, 10.018, 6.696], [0.274, 8.526, 6.205], [4.538, 0.976, 7.365], [1.047, 0.827, 10.168], [1.712, 7.989, 5.567], [9.442, 3.296, 12.595], [8.227, 7.379, 17.13], [3.047, 5.433, 22.803], [10.744, 1.937, 20.472], [11.02, 1.938, 22.596], [3.738, 7.489, 17.33], [3.048, 8.934, 22.806], [5.496, 1.922, 20.468], [5.494, 5.445, 20.439], [4.403, 7.37, 20.361], [10.701, 5.424, 20.487], [0.831, 9.019, 13.009], [4.514, 8.932, 24.203], [7.178, 0.189, 23.101], [8.294, 1.94, 22.804], [5.766, 5.438, 22.619], [7.178, 7.187, 23.102], [1.551, 1.921, 18.922], [5.809, 0.186, 24.576], [1.687, 7.144, 20.924], [8.624, 3.689, 24.62], [10.903, 8.945, 20.446], [6.88, 3.782, 20.853], [1.654, 3.663, 20.921], [8.291, 8.939, 22.806], [10.629, 0.033, 16.104], [4.514, 1.932, 24.203], [9.771, 1.938, 24.184], [11.063, 7.188, 24.551], [8.622, 0.19, 24.619], [11.019, 5.437, 22.596], [4.513, 5.432, 24.201], [5.766, 8.938, 22.62], [1.961, 8.934, 19.052], [2.834, 0.361, 19.127], [3.366, 7.182, 24.62], [9.358, 1.957, 18.83], [3.366, 3.683, 24.619], [5.809, 7.184, 24.576], [1.934, 0.183, 23.084], [6.728, 5.603, 18.789], [2.805, 6.99, 19.162], [1.934, 3.682, 23.081], [4.085, 2.001, 19.0], [3.365, 0.182, 24.624], [8.148, 3.68, 19.212], [9.771, 5.436, 24.184], [2.927, 3.671, 19.278], [4.391, 3.692, 20.777], [11.064, 3.684, 24.552], [6.923, 8.96, 19.066], [11.061, 0.187, 24.552], [5.809, 3.686, 24.577], [7.9, 3.744, 17.151], [5.767, 1.939, 22.62], [6.899, 0.19, 20.999], [2.888, 3.589, 17.087], [5.672, 8.922, 20.593], [5.384, 8.887, 15.535], [3.048, 1.931, 22.805], [8.247, 7.252, 19.238], [1.933, 7.184, 23.081], [9.77, 8.937, 24.184], [8.155, 0.178, 19.247], [8.293, 5.438, 22.804], [8.331, -0.069, 17.165], [9.693, 7.272, 20.712], [8.624, 7.187, 24.618], [7.178, 3.688, 23.102], [11.019, 8.937, 22.596], [1.527, 2.515, 14.754], [1.688, 0.237, 20.915], [9.621, 3.638, 20.708], [9.549, 8.936, 18.822], [4.96, 4.819, 13.241], [6.196, 4.754, 12.126], [5.639, 5.517, 14.711], [1.667, 3.915, 15.86], [3.527, -0.113, 17.183], [0.757, 7.272, 14.584], [9.203, 8.525, 14.914], [9.239, 5.449, 19.045], [9.656, 0.163, 20.652], [6.927, 7.129, 20.952], [3.464, 5.46, 12.166], [9.511, 8.995, 16.56], [4.061, 5.34, 18.968], [9.225, 1.975, 16.542], [10.95, 7.924, 16.72], [7.08, 5.598, 16.612], [2.116, 5.5, 15.144], [1.535, 5.414, 18.959], [1.51, 0.262, 14.331], [10.617, 3.889, 16.649], [3.85, 8.895, 16.24], [3.444, 0.723, 13.545], [6.886, 1.866, 19.06], [4.734, 3.069, 13.674], [2.551, 8.778, 14.986]]}, "run_times": ["melt and quench of 2 cells with the learned potential PET-MAD, 64 runs (170 atoms): 2,051 to 5,493 s each on 4 vCPUs (AMD EPYC, Intel Xeon).", "r²SCAN relaxation, 128 runs (170 atoms): 131 to 1,350 s each on 16 vCPUs (AMD EPYC, Intel Xeon).", "HSE06 single point, 4 runs (170 atoms): 487 to 845 s each on 16 vCPUs (AMD EPYC, Intel Xeon)."]}